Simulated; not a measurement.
{"formula": "MnAlSiO5", "space_group": "Pnnm", "property": "effective masses", "method": {"name": "r²SCAN+U without spin–orbit coupling or phonons, as the bare bands' conductivity masses, averaged over each edge's carriers at 300 K", "program": "The DFT code and BoltzTraP2 26.3.1"}, "notes": ["A carrier's mass is the harmonic mean over directions.", "The distance to the next band is the least at one k-point, among the states within 0.1 eV of the edge.", "The moments are held in their order, which a real crystal may have lost at 300 K. Another order, even of nearly the same energy, can halve or double a heavy mass.", "These masses can depend strongly on the U, and with the same U two codes differed by a quarter in one of our tests. Real carriers in such a crystal may hop as small polarons, which are left out.", "Coordinates of k are in the reciprocal axes of the conventional cell.", "The remaining notes are on the crystal's structure and ground state.", "In our tests on oxides, the gap in r²SCAN with a U missed measured ones by 0.5 eV on average, and was about as often too wide as too narrow.", "r²SCAN+U can choose the wrong magnetic order, or give one to a crystal that really has none."], "caution": "Some of these results are doubtful; see the notes after them.", "structure": {"cell": {"a": 8.027, "b": 8.114, "c": 5.65}, "sites": [["Mn", "4e", 0, 0, 0.2434], ["Al", "4g", 0.1233, 0.3637, 0], ["Si", "4g", 0.2511, 0.7444, 0], ["O", "4g", 0.0736, 0.1388, 0], ["O", "4g", 0.1052, 0.6012, 0], ["O", "4g", 0.4257, 0.6386, 0], ["O", "8h", 0.2489, 0.8557, 0.2382]], "relaxed_in": "r²SCAN+U (U = 1.7 eV on Mn)", "starting_structure": "a calculated one from the Materials Project"}, "values": {"electron_mass_mₑ": 3.9, "electron_masses_by_direction_mₑ": {"along c": 1.6, "along b": 16, "along a": 17}, "electron_density_of_states_mass_mₑ": 8.6, "effective_density_of_conduction_states_at_300_K_per_cm3": 6.3e+20, "conduction_bottom_at": "zone-boundary point k = (0.5, 0.5, 0.5)", "distance_to_the_next_conduction_band_of_its_spin_eV": 0.0, "hole_mass_mₑ": 2.5, "hole_masses_by_direction_mₑ": {"along b": 1.9, "along a": 1.9, "along c": 6.0}, "hole_density_of_states_mass_mₑ": 2.9, "effective_density_of_valence_states_at_300_K_per_cm3": 1.2e+20, "valence_top_at": "Γ", "distance_to_the_next_valence_band_of_its_spin_eV": 0.32}, "ground_state": {"method": "r²SCAN+U", "program": "dft", "energy_above_hull_meV_per_atom": 0, "magnetic_order": "antiferromagnetic"}, "notes_on_the_results": {"notes": ["The gap of these bands, 2.29 eV, is well under HSE06's, 3.89, but HSE06 can overstate the gaps of such compounds, so either may be the nearer."], "on_the_method": {"known_error": "We have no test on magnets or on bands as narrow as its electrons', whose masses depend strongly on the functional and the U, and whose real carriers often hop as small polarons."}}, "run_times": {"this_property": ["r²SCAN+U single point with band energies, 7 runs (32 atoms, 120 k-points, spin-polarised): from 27 s (bands at 1 k-point) to 3.1 min (bands at 320 k-points) on 16 vCPUs (AMD EPYC), summing to 12 min.", "BoltzTraP2, band interpolation and Boltzmann transport (32 atoms, 8 bands, 463 irreducible k-points): 13 s on 4 vCPUs (AMD EPYC).", "Together these used 3.2 vCPU-hours."]}}